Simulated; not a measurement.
{"material": "amorphous Ge₃₇S₅₀Se₁₃", "nominal_atomic_percent": {"Ge": 37.0, "S": 50.0, "Se": 13.0}, "how_its_cells_were_made": "A learned potential (a NEP) cooled 6 melts of about 100 atoms (starting temperature 1200 K) at 0.7 K/ps, under 0.3 GPa, and another, PET-MAD, annealed them. VASP, in r²SCAN+rVV10 without spin, then relaxed each glass's atoms and volume at 0 K. The melts were cooled under a load, which was chosen to bring six trial glasses near their measured densities. So fast a quench leaves more disorder than a real glass has, and the composition may really crystallise or unmix.", "cell": "Number 4 of 6. One cell's values scatter about the glass's.", "atoms_in_the_cell": {"Ge": 37, "S": 50, "Se": 13}, "structure": {"method": "A learned potential's quench, last relaxed in r²SCAN+rVV10 by our DFT code.", "cubic_cell_side_angstrom": 14.002, "positions_angstrom": {"Ge": [[8.11, 11.8, 10.97], [13.87, 0.25, 8.96], [2.94, 0.81, 7.39], [8.27, 6.42, 9.4], [6.21, 8.36, 4.13], [9.71, 7.86, 4.09], [1.71, 6.96, 10.9], [9.7, 9.01, 12.17], [2.57, 7.21, 7.35], [6.39, 1.29, 12.2], [12.2, 4.67, 0.9], [11.22, 2.01, 13.0], [1.95, 3.68, 5.7], [5.14, 6.98, 7.3], [11.89, 9.68, 5.89], [3.37, 6.8, 13.86], [7.21, 1.59, 3.2], [11.86, 1.18, 10.78], [10.42, 3.77, 9.05], [7.96, 11.49, 0.25], [0.15, 0.8, 5.34], [2.33, 1.12, 13.3], [5.86, 11.84, 11.86], [10.78, 6.26, 6.87], [13.59, 8.31, 3.41], [6.94, 12.12, 3.79], [5.52, 12.96, 8.72], [9.89, 1.89, 2.02], [5.13, 4.82, 4.59], [0.89, 6.79, 0.1], [10.23, 5.21, 12.18], [7.29, 11.18, 7.59], [4.33, 3.57, 13.09], [13.55, 8.65, 8.39], [1.08, 11.07, 0.66], [3.21, 9.85, 12.41], [0.51, 13.53, 2.14]], "S": [[8.88, 9.95, 10.13], [12.27, 10.56, 7.84], [7.91, 7.93, 2.77], [2.19, 3.42, 12.72], [11.4, 7.61, 2.73], [0.02, 2.98, 4.87], [8.26, 4.3, 8.82], [2.26, 0.07, 5.39], [12.5, 13.09, 10.33], [9.71, 9.64, 5.42], [11.61, 4.22, 7.23], [11.62, 4.96, 10.49], [9.26, 1.11, 4.03], [12.98, 13.81, 3.74], [8.69, 11.87, 2.34], [9.34, 3.24, 12.75], [12.99, 3.26, 13.4], [5.86, 12.26, 0.04], [12.61, 7.47, 6.28], [13.11, 10.43, 4.27], [5.15, 0.89, 7.56], [4.83, 13.61, 10.91], [7.86, 1.81, 1.08], [13.38, 12.49, 0.49], [9.33, 12.52, 12.72], [7.84, 9.39, 13.58], [6.65, 8.34, 6.32], [4.93, 10.01, 11.05], [2.39, 11.81, 12.99], [13.69, 2.21, 10.03], [5.68, 14.0, 3.44], [9.98, 7.54, 8.52], [2.23, 2.89, 7.78], [12.81, 0.21, 7.01], [0.05, 6.16, 12.14], [8.53, 6.64, 11.69], [11.07, 6.33, 13.87], [1.91, 11.77, 2.59], [10.17, 1.6, 9.36], [4.53, 6.91, 3.81], [4.75, 1.53, 13.99], [3.84, 8.92, 0.36], [0.11, 5.48, 1.74], [7.82, 12.56, 5.8], [5.45, 4.84, 6.8], [7.96, 13.13, 9.11], [3.73, 6.5, 11.68], [9.35, 5.98, 5.25], [11.09, 0.57, 0.7], [1.57, 5.95, 8.94]], "Se": [[3.58, 3.15, 4.07], [1.36, 9.27, 11.06], [6.08, 7.27, 9.46], [13.86, 8.98, 0.68], [5.76, 3.48, 11.25], [2.04, 13.4, 9.09], [5.22, 10.47, 3.57], [1.61, 9.31, 7.1], [1.54, 1.53, 1.64], [6.99, 4.0, 3.41], [4.82, 5.22, 0.79], [10.92, 3.91, 2.7], [1.67, 6.01, 5.5]]}}, "density": {"method": "The volume that VASP's r²SCAN+rVV10 gave after the learned potential's quench.", "known_error": "It was about 4% under the measured density in 32 chalcogenide glasses and films.", "g_per_cm3": 3.22}, "thermal_conductivity": {"method": "Calculated by the harmonic theory of Allen and Feldman, in r²SCAN+rVV10 without spin, by our plane-wave PAW DFT code. That relaxed the cell's atoms again at its volume, to 0.003 eV/Å, and found its force constants by perturbation theory, at 300 eV and Γ. They were interpolated to 4×4×4 wavevectors, with the long-ranged forces of the Born charges. A mode's diffusivity sums its couplings to the others by the heat flux, and we gave that sum's delta function a Gaussian's standard deviation of 0.56 meV, which is four spacings of the lower half of the modes. The modes have Bose–Einstein statistics, and the structure is frozen at every temperature. Anharmonicity, the long free paths of sound waves, any electrons' heat and a film's interfaces are left out.", "known_error": "It usually reads low, and it failed its check on changes. For about 35 chalcogenide glasses and films at room temperature, it gave a median of about 0.75 of the measured value, and 0.6 to 1.15 for eight in ten. Most bulk selenides read about 0.7, as did Ge₂Sb₂Te₅, the best-measured film, while one laboratory's films and two Te-rich glasses mostly read high. It followed the changes among bulk Ge–Ga–Se glasses, but among like tellurides it did worse than assuming none. Other temperatures are unchecked, and many such glasses soften or crystallise below 600 K.", "at_300_k_w_per_m_k": 0.193, "along_x_y_and_z_at_300_k_w_per_m_k": [0.167, 0.201, 0.211], "by_temperature_w_per_m_k": {"100 K": 0.155, "150 K": 0.173, "200 K": 0.183, "250 K": 0.189, "300 K": 0.193, "400 K": 0.197, "500 K": 0.198, "600 K": 0.2}}, "dielectric_response": {"method": "Perturbation theory in r²SCAN+rVV10 by our DFT code, on one shifted k-point, with the ions' part from the harmonic modes at Γ. One soft mode can dominate that part in a cell.", "known_error": "These weren't checked against measurements, and defect levels in a quenched cell's gap can inflate them. In 99 chalcogenide cells the electronic constant was a median 6% above that of a method in VASP, and the static one 9%.", "electronic_dielectric_constant": 5.4, "static_dielectric_constant": 8.08, "mean_born_charges_e": {"Ge": 2.4, "S": -1.47, "Se": -1.19}}, "run_times": ["r²SCAN+rVV10 relaxation, perturbation theory with a field and Allen–Feldman sums in our DFT code (100 atoms): 631 s on 16 vCPUs (AMD EPYC)."]}